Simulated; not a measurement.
{"series": "The ions of M(CO)5(SMe2), in the gas", "what_changes": "the central atom, M", "about": "These values are gathered from the members' own records, and the series may have further members that aren't given here. A pair of members is compared in the methods that have both. The methods disagree on it if two put it in opposite orders, each by more than any stated margin, and it's otherwise too close to tell if one is within that margin. Signs are counted likewise. A percentage is null where the mean size is within the margin. Agreement between methods doesn't show that they're right.", "quantities": [{"quantity": "the vertical ionisation energy, in eV", "methods_and_checks": ["Single points in PySCF, in a triple-zeta basis with diffuse functions (quadruple zeta for CCSD(T)), on ωB97X-D3(BJ) structures, with a shared spin–orbit shift and, unless the value is vertical, zero-point energy. A member may never have been made. The check that follows covers only the members that are marked as within it. On 24 measured vertical ionisation energies of transition metals' compounds (d⁰ and d¹⁰ halides and oxides, metallocenes and two carbonyls), ωB97M-V is off by a mean of 0.22 eV (2.3%), which passes the limit of 5% that was set beforehand, as do its trends."], "members": [{"member": "Cr(CO)5(SMe2)", "note": "The double hybrid lies 0.72 eV outside the other functionals' range for this value. Either side may be wrong, as where one determinant describes a species badly.", "ωB97M-V": 7.28, "PBE0-D3(BJ)": 7.51, "r²SCAN-D4": 7.69, "B2GP-PLYP-D3(BJ)": 8.41}, {"member": "Mo(CO)5(SMe2)", "ωB97M-V": 7.46, "PBE0-D3(BJ)": 7.73, "r²SCAN-D4": 7.81, "B2GP-PLYP-D3(BJ)": 7.85}, {"member": "W(CO)5(SMe2)", "ωB97M-V": 7.36, "PBE0-D3(BJ)": 7.66, "r²SCAN-D4": 7.73, "B2GP-PLYP-D3(BJ)": 7.74}], "agreement": {"margin": 0.05, "all methods": {"on_each_member's_sign": {"agree": 3, "disagree": 0}, "on_each_pair's_order": {"agree": 1, "disagree": 2}}, "PBE0-D3(BJ) against ωB97M-V": {"on_each_member's_sign": {"agree": 3, "disagree": 0}, "on_each_pair's_order": {"agree": 3, "disagree": 0}, "mean_difference": 0.267, "mean_absolute_difference_as_percent_of_the_mean_size": 3.6, "mean_absolute_difference_in_changes_between_members_as_percent_of_their_mean_size": 38.9}, "r²SCAN-D4 against ωB97M-V": {"on_each_member's_sign": {"agree": 3, "disagree": 0}, "on_each_pair's_order": {"agree": 2, "disagree": 0, "too_close_to_tell": 1}, "mean_difference": 0.377, "mean_absolute_difference_as_percent_of_the_mean_size": 5.1, "mean_absolute_difference_in_changes_between_members_as_percent_of_their_mean_size": 33.3}, "B2GP-PLYP-D3(BJ) against ωB97M-V": {"on_each_member's_sign": {"agree": 3, "disagree": 0}, "on_each_pair's_order": {"agree": 1, "disagree": 2}, "mean_difference": 0.633, "mean_absolute_difference_as_percent_of_the_mean_size": 8.6, "mean_absolute_difference_in_changes_between_members_as_percent_of_their_mean_size": 416.7}}}, {"quantity": "the adiabatic ionisation energy, in eV", "methods_and_checks": ["Single points in PySCF, in a triple-zeta basis with diffuse functions (quadruple zeta for CCSD(T)), on ωB97X-D3(BJ) structures, with a shared spin–orbit shift and, unless the value is vertical, zero-point energy. A member may never have been made. Each ion has the lowest form that any start reached. Other isomers weren't searched for, and may lie lower. The check that follows covers only the members that are marked as within it. On 23 measured adiabatic ionisation energies of transition metals' compounds (small oxides, carbonyls, Cp compounds and three monofluorides), ωB97M-V is off by a mean of 0.22 eV (2.9%), which passes the limit of 5% that was set beforehand, as do its trends."], "members": [{"member": "Cr(CO)5(SMe2)", "note": "ωB97M-V lies 0.40 eV outside the other functionals' range for this value, so the main value is unsure. In smaller compounds of transition metals where it did so, CCSD(T) usually lay towards the others. The double hybrid lies 0.81 eV outside the other functionals' range for this value. Either side may be wrong, as where one determinant describes a species badly.", "ωB97M-V": 6.86, "PBE0-D3(BJ)": 7.26, "r²SCAN-D4": 7.54, "B2GP-PLYP-D3(BJ)": 8.34}, {"member": "Mo(CO)5(SMe2)", "note": "ωB97M-V lies 0.35 eV outside the other functionals' range for this value, so the main value is unsure. In smaller compounds of transition metals where it did so, CCSD(T) usually lay towards the others.", "ωB97M-V": 7.12, "PBE0-D3(BJ)": 7.47, "r²SCAN-D4": 7.6, "B2GP-PLYP-D3(BJ)": 7.63}, {"member": "W(CO)5(SMe2)", "note": "ωB97M-V lies 0.35 eV outside the other functionals' range for this value, so the main value is unsure. In smaller compounds of transition metals where it did so, CCSD(T) usually lay towards the others.", "ωB97M-V": 7.17, "PBE0-D3(BJ)": 7.51, "r²SCAN-D4": 7.64, "B2GP-PLYP-D3(BJ)": 7.61}], "agreement": {"margin": 0.05, "all methods": {"on_each_member's_sign": {"agree": 3, "disagree": 0}, "on_each_pair's_order": {"agree": 0, "disagree": 2, "too_close_to_tell": 1}}, "PBE0-D3(BJ) against ωB97M-V": {"on_each_member's_sign": {"agree": 3, "disagree": 0}, "on_each_pair's_order": {"agree": 2, "disagree": 0, "too_close_to_tell": 1}, "mean_difference": 0.363, "mean_absolute_difference_as_percent_of_the_mean_size": 5.2, "mean_absolute_difference_in_changes_between_members_as_percent_of_their_mean_size": 19.4}, "r²SCAN-D4 against ωB97M-V": {"on_each_member's_sign": {"agree": 3, "disagree": 0}, "on_each_pair's_order": {"agree": 2, "disagree": 0, "too_close_to_tell": 1}, "mean_difference": 0.543, "mean_absolute_difference_as_percent_of_the_mean_size": 7.7, "mean_absolute_difference_in_changes_between_members_as_percent_of_their_mean_size": 67.7}, "B2GP-PLYP-D3(BJ) against ωB97M-V": {"on_each_member's_sign": {"agree": 3, "disagree": 0}, "on_each_pair's_order": {"agree": 0, "disagree": 2, "too_close_to_tell": 1}, "mean_difference": 0.81, "mean_absolute_difference_as_percent_of_the_mean_size": 11.5, "mean_absolute_difference_in_changes_between_members_as_percent_of_their_mean_size": 335.5}}}, {"quantity": "the adiabatic electron affinity, in eV", "methods_and_checks": ["Single points in PySCF, in a triple-zeta basis with diffuse functions (quadruple zeta for CCSD(T)), on ωB97X-D3(BJ) structures, with a shared spin–orbit shift and, unless the value is vertical, zero-point energy. A member may never have been made. Each ion has the lowest form that any start reached. Other isomers weren't searched for, and may lie lower. The check that follows covers only the members that are marked as within it. On 36 measured adiabatic electron affinities of transition metals' compounds (mostly oxides and carbonyls, with only two halides), ωB97M-V is off by a mean of 0.20 eV (9.8%), which passes the limit of 12% that was set beforehand, as do its trends."], "members": [{"member": "Cr(CO)5(SMe2)", "note": "Cr(CO)5(SMe2)⁻ has 1 stretched or broken Cr–S bond (5.03 Å). Without the long bond, its pieces are C5CrO5 (Hirshfeld charge -0.96) and C2H6S (Hirshfeld charge -0.05). So this value isn't comparable with an intact ion's. The methods disagree on the form of Cr(CO)5(SMe2)⁻: another is lower in ωB97M-V, by up to 0.10 eV. In the reference determinant of B2GP-PLYP-D3(BJ), Cr(CO)5(SMe2)⁻ is a mixture of spins (⟨S²⟩ is 1.07, against 0.75 for a pure doublet), which makes B2GP-PLYP-D3(BJ) less sure.", "PBE0-D3(BJ)": 1.01, "r²SCAN-D4": 1.19, "B2GP-PLYP-D3(BJ)": 0.27}, {"member": "Mo(CO)5(SMe2)", "note": "Mo(CO)5(SMe2)⁻ has 1 stretched or broken C–S bond (3.78 Å) and 1 new C–C contact at a bonding distance (1.53 Å). So this value isn't comparable with an intact ion's. That form came from a start with a ligand already split, which anions with most other ligands didn't have.", "ωB97M-V": 0.72, "PBE0-D3(BJ)": 0.89, "r²SCAN-D4": 1.09, "B2GP-PLYP-D3(BJ)": 0.61}, {"member": "W(CO)5(SMe2)", "note": "W(CO)5(SMe2)⁻ has 1 stretched or broken C–S bond (3.50 Å) and 1 new C–C contact at a bonding distance (1.53 Å). So this value isn't comparable with an intact ion's. That form came from a start with a ligand already split, which anions with most other ligands didn't have.", "ωB97M-V": 0.95, "PBE0-D3(BJ)": 1.0, "r²SCAN-D4": 1.11, "B2GP-PLYP-D3(BJ)": 0.7}]}, {"quantity": "the peak of the total cross section for ionisation by electrons, in Å²", "methods_and_checks": ["The binary-encounter-Bethe (BEB) model, on PySCF's Hartree–Fock orbitals with its threshold moved to DFT's ionisation energy, or on G₀W₀'s levels from ωB97X-D3(BJ). Both have core potentials beyond Ne. On 1 measured peak cross section of a transition metal's compound, BEB on Hartree–Fock's levels is off by 0.30 Å² (2.0%), but that is too few to judge."], "members": [{"member": "Cr(CO)5(SMe2)", "BEB on Hartree–Fock's levels": 25.3, "BEB on G₀W₀'s levels": 29.6}, {"member": "Mo(CO)5(SMe2)", "BEB on Hartree–Fock's levels": 26.8, "BEB on G₀W₀'s levels": 31.6}, {"member": "W(CO)5(SMe2)", "BEB on Hartree–Fock's levels": 27.0, "BEB on G₀W₀'s levels": 31.8}], "agreement": {"BEB on G₀W₀'s levels against BEB on Hartree–Fock's levels": {"on_each_member's_sign": {"agree": 3, "disagree": 0}, "on_each_pair's_order": {"agree": 3, "disagree": 0}, "mean_difference": 4.63, "mean_absolute_difference_as_percent_of_the_mean_size": 17.6, "mean_absolute_difference_in_changes_between_members_as_percent_of_their_mean_size": 29.4}}}, {"quantity": "the mean static electronic polarisability, in Å³", "methods_and_checks": ["ωB97M-V without its VV10 term, in PySCF, with all electrons in x2c-TZVPPall and diffuse functions. The polarisability is the electronic part alone, from the dipole in small static fields. The check that follows covers only the members that are marked as within it. On 16 measured polarisabilities (of hydrides, halides, three metallocenes and OsO4), ωB97M-V is off by a mean of 0.31 Å³ (3.6%), which passes the limit of 6% that was set beforehand, as do its trends."], "members": [{"member": "Cr(CO)5(SMe2)", "ωB97M-V": 23.1}, {"member": "Mo(CO)5(SMe2)", "ωB97M-V": 25.5}, {"member": "W(CO)5(SMe2)", "ωB97M-V": 26.2}]}]}